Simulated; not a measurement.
{"formula": "CdS2", "space_group": "Pa-3", "property": "self-trapping of a carrier as a small polaron", "of": {"carrier": "hole"}, "method": {"name": "r²SCAN supercell at one k-point, searched from several distortions in PBEsol, with the carrier's self-interaction avoided by taking its energy from an orbital of the distorted, neutral cell and its forces from a run with a twentieth of it", "program": "VASP 6.6.1, with our DFT code for the permittivities", "known_error": "In 34 cases in oxides and halides, of which only three were free holes, it agreed with measurement on whether a carrier traps itself."}, "notes": ["A starting distortion around a single atom was calculated for S and Cd.", "The remaining notes are on the crystal's structure and ground state.", "The gap in r²SCAN is typically 20 to 30% too narrow, by our tests."], "values": {"trapping_energy_eV": 0.0}, "structure": {"cell": {"a": 6.346}, "sites": [["Cd", "4a", 0, 0, 0], ["S", "8c", 0.4054, 0.4054, 0.4054]], "relaxed_in": "r²SCAN", "starting_structure": "a calculated one from the Materials Project"}, "ground_state": {"method": "r²SCAN", "program": "our DFT code", "energy_above_hull_meV_per_atom": 51, "magnetic_order": "none"}, "notes_on_the_results": {"notes": ["The supercell has 48 atoms, and its images lie 11.0 Å apart. In that cell, at one mean-value k-point, away from Γ, VASP relaxed five starting distortions with PBEsol, in which none bound the hole, and then the likeliest of them with r²SCAN. In r²SCAN, at that k-point, the undistorted cell's highest filled orbital is 87% on S and 13% on Cd, counting only what lies within spheres about the atoms.", "No self-trapped hole was found. From the likeliest starting structure it spread too far to count as localised in both functionals, even when the forces that it exerts on the atoms were artificially increased. So the trapping energy is given as 0. A large polaron, wider than the cell, isn't ruled out."]}, "run_times": {"this_property": ["Our DFT code, r²SCAN single point (12 atoms, 54 k-points): 6 s on 4 vCPUs (Intel Xeon).", "Our DFT code, r²SCAN DFPT Γ-point phonons, permittivity and Born charges with their ground state (12 atoms, 54 k-points, further k-points of its own for the field's response): 17 s on 16 vCPUs (AMD EPYC)."]}}